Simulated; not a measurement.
{"subject": "Diffusion of Ca along the (10-12)[1-210] symmetric tilt boundary of Ru (hcp)", "series": ["Solutes and the host's own atoms diffusing along the (10-12)[1-210] symmetric tilt boundary of Ru (hcp), in which the moving element changes", "Diffusion of Ca along grain boundaries of Ru (hcp), in which the boundary changes", "Diffusion of Ca along the (10-12)[1-210] symmetric tilt boundary of metals, in which the host changes"], "method": "Plane-wave PAW r²SCAN in our DFT code, at a cutoff of 450 eV, with no spin–orbit coupling, zero-point energy, tunnelling or entropy. The periodic cell has 128 sites and one defect, 8.3 Å from its images. Its size is fixed, as are the atoms at its second boundary, 12.7 Å away. The perfect crystal's cell has 96 sites, and meshes that are about as dense. A learned potential proposed the defect's forms and the hops between them, some of several atoms at once, within about 4.5 Å of the boundary. An optimiser of ours then relaxed on r²SCAN's forces the forms that might be lowest, and the forms and saddles of the lowest routes, aiming at 0.03 eV/Å, on 6 k-points and with a Gaussian smearing of 0.25 eV. Those runs had no spin. It passed by those of the host's hops that the potential, corrected by the case's DFT results, put about 0.3 eV or more under their route's top. Hops in which atoms pass from site to site in a ring round the cell were left out. Each relaxed hop was traced from end to end, in steps that move no atom by more than about 1 Å, so a short one may have no points but its ends and its top. No frequencies were calculated. Each energy is a single point on 36 k-points, with a search for lower electronic states, extrapolated from a smearing of 0.15 eV. There the program solves a few k-points and interpolates to the rest, and the search's trials take a coarser mesh. The other methods are such single points on r²SCAN's deciding structures, on 36 k-points, scaled to their own volume of Ru: PBEsol (360 eV, lengths × 0.9954) and RPBE (360 eV, lengths × 1.0116). Lengths, charges and moments are r²SCAN's. A route is a chain of hops that carries Ca on without end, at least partly along the named direction, and its migration barrier is its highest point over that defect's lowest form. A guest and its vacancy or extra atom travel together, within about half the cell's width, so routes on which they part are left out. Each activation energy counts from the lowest state in its own cell, so where the boundary binds the mover it can have a higher one than the crystal and still carry more. An activation energy adds the cost of forming that defect from the lowest state of Ca in the same cell, with the host's atoms taken from or given to the perfect crystal.", "known_errors": "In random cases without a gap, a second search, twice as hard and on another potential, changed the easiest direction's value by 0.03 eV on average (2% of the mean value), and by over 0.1 eV in 4 of 32, and the other direction's by 0.02 eV on average (1% of the mean value), and by over 0.1 eV in 3 of 32. In tests, mostly of metals' grain boundaries, a new search in a cell of about twice the area changed the easiest direction's value by 0.15 eV on average (8% of the mean value), and by over 0.1 eV in 7 of 12, and the other direction's by 0.13 eV on average (6% of the mean value), and by over 0.1 eV in 3 of 11. One ordered boundary or interface at 0 K isn't a real one, which is more disordered and has many routes.", "lab_check": "This sort missed its lab check, of activation energies in metals. Differences between guests in one metal were off by 0.41 eV, or 148% of their measured size. Differences between metals' self-diffusion were off by 0.50 eV, or 54% of their measured size. Most guests' measurements are of the triple product, which includes segregation, and were compared with the route's top over the guest in the perfect crystal. The median of three of our higher-energy boundaries stood for a polycrystal. Each was taken in its easiest direction, though a real polycrystal needs the harder ones too.", "clean_boundary": {"method": "r²SCAN", "crystal": "hcp", "disorientation_deg": 84.59, "energy_J_m2": 0.97, "excess_volume_A": 0.09, "work_of_separation_J_m2": 5.69, "roomiest_hole_radius_A": 1.89, "roomiest_hole_radius_in_the_bulk_A": 1.89, "repeat_in_coincidence_cells": 1, "found_by": "A search of 2,447 trials on interatomic potentials, ranked by the learned PET-MAD, varied the grains' slide, the boundary's number of atoms and its repeat, at the crystal's composition. r²SCAN relaxed the lowest candidates, and this is the lowest of those that ended soundly, or the simplest that ties with it."}, "in_the_perfect_crystal": [{"defect": "Ca on a site", "searched": {"PET-MAD": {"starts": 5, "forms": 1}, "r²SCAN": {"forms": 1}}, "forms": [{"form": "A", "Ca": {"neighbours_A": {"Ru": [2.74, 2.74, 2.74, 2.74, 2.74, 2.74, 2.78, 2.78, 2.78, 2.78, 2.79, 2.79]}, "next_atom_beyond_those_A": 3.76, "Voronoi_volume_A3": 14.9, "from_the_nearest_Ru_site_A": 0.0, "Bader_charge_e": 1.14}, "over_the_lowest_form_eV": {"r²SCAN": 0.0}}], "lowest_form_over_the_lowest_state_of_Ca_here_eV": {"r²SCAN": 0.0, "PBEsol": 0.0, "RPBE": 0.0}}, {"defect": "Ca in place of Ru, with one Ru vacancy", "searched": {"PET-MAD": {"starts": 40, "forms": 9, "paths": 35}, "r²SCAN": {"forms": 4, "paths": 3, "further_tops_looked_at": 1}}, "forms": [{"form": "A", "Ca": {"neighbours_A": {"Ru": [2.62, 2.62, 2.63, 2.63, 2.82, 2.82, 2.91, 3.03, 3.03, 3.09, 3.09]}, "next_atom_beyond_those_A": 3.41, "Voronoi_volume_A3": 17.4, "from_the_nearest_Ru_site_A": 0.53, "Bader_charge_e": 1.17}, "emptiest_Ru_site_before_it_was_emptied": {"neighbours_A": {"Ru": [2.64, 2.64, 2.64, 2.64, 2.64, 2.64, 2.7, 2.7, 2.7, 2.7, 2.7, 2.7]}, "next_atom_beyond_those_A": 3.78, "Voronoi_volume_A3": 13.5}, "nearest_atom_to_that_site_now_A": 2.11, "Ca_to_that_A": 2.11, "over_the_lowest_form_eV": {"r²SCAN": 0.0}}, {"form": "B", "Ca": {"neighbours_A": {"Ru": [2.63, 2.63, 2.66, 2.67, 2.76, 2.76, 2.94, 2.94, 2.97, 2.99, 3.18]}, "next_atom_beyond_those_A": 3.42, "Voronoi_volume_A3": 17.1, "from_the_nearest_Ru_site_A": 0.45, "Bader_charge_e": 1.17}, "emptiest_Ru_site_before_it_was_emptied": {"neighbours_A": {"Ru": [2.64, 2.64, 2.64, 2.64, 2.64, 2.64, 2.7, 2.7, 2.7, 2.7, 2.7, 2.7]}, "next_atom_beyond_those_A": 3.78, "Voronoi_volume_A3": 13.5}, "nearest_atom_to_that_site_now_A": 2.25, "Ca_to_that_A": 2.25, "over_the_lowest_form_eV": {"r²SCAN": 0.14}}, {"form": "C", "Ca": {"neighbours_A": {"Ru": [2.74, 2.74, 2.74, 2.74, 2.74, 2.75, 2.78, 2.78, 2.79, 2.79, 2.79, 2.79]}, "next_atom_beyond_those_A": 3.75, "Voronoi_volume_A3": 14.9, "from_the_nearest_Ru_site_A": 0.01, "Bader_charge_e": 1.14}, "emptiest_Ru_site_before_it_was_emptied": {"neighbours_A": {"Ru": [2.64, 2.64, 2.64, 2.64, 2.64, 2.64, 2.7, 2.7, 2.7, 2.7, 2.7, 2.7]}, "next_atom_beyond_those_A": 3.78, "Voronoi_volume_A3": 13.5}, "nearest_atom_to_that_site_now_A": 2.61, "Ca_to_that_A": 4.67, "over_the_lowest_form_eV": {"r²SCAN": 0.77}}], "lowest_form_over_the_lowest_state_of_Ca_here_eV": {"r²SCAN": 1.99, "PBEsol": 2.18, "RPBE": 1.84}, "main_hops": [{"hop": 1, "between_forms": ["B", "B"], "atoms_that_move_A": [["Ca", 1.8]], "Ca_at_the_top": {"neighbours_A": {"Ru": [2.5, 2.52, 2.53, 2.59, 2.96, 2.97, 2.97, 2.97]}, "next_atom_beyond_those_A": 3.5, "Voronoi_volume_A3": 18.1, "Bader_charge_e": 1.16}, "top_over_its_two_ends_eV": {"r²SCAN": [0.23, 0.23]}, "top_over_the_lowest_form_eV": {"r²SCAN": 0.37}}, {"hop": 2, "between_forms": ["B", "one that isn't listed"], "atoms_that_move_A": [["Ru", 2.57]], "Ru_at_the_top": {"neighbours_A": {"Ru": [2.39, 2.44, 2.44, 2.55, 2.78, 2.78, 2.85, 2.85]}, "next_atom_beyond_those_A": 3.26, "Voronoi_volume_A3": 16.6, "Bader_charge_e": 0.0}, "top_over_the_lowest_form_eV": {"r²SCAN": 2.34}}, {"hop": 3, "between_forms": ["B", "C"], "atoms_that_move_A": [["Ru", 2.59]], "Ru_at_the_top": {"neighbours_A": {"Ru": [2.39, 2.44, 2.44, 2.57]}, "next_atom_beyond_those_A": 2.83, "Voronoi_volume_A3": 16.8, "Bader_charge_e": 0.01}, "top_over_its_two_ends_eV": {"r²SCAN": [2.2, 1.57]}, "top_over_the_lowest_form_eV": {"r²SCAN": 2.34}}], "lowest_route_in_any_direction": {"hops_in_a_repeat": 6, "repeat_A": 2.7, "highest_hop": 3, "migration_barrier_eV": {"r²SCAN": 2.34, "PBEsol": 2.44, "RPBE": 2.18}}}, {"defect": "Ca as an interstitial, or on a site beside an interstitial Ru atom", "not_calculated": "The learned potential put this defect's forms, and any routes that it found, over 1 eV above another's."}], "at_the_boundary": [{"defect": "Ca on a site", "searched": {"PET-MAD": {"starts": 22, "forms": 6}, "r²SCAN": {"forms": 1}}, "forms": [{"form": "A", "Ca": {"height_A": 0.0, "neighbours_A": {"Ru": [2.68, 2.79, 2.79, 2.82, 2.82, 2.82, 2.82, 3.0, 3.0, 3.0, 3.0, 3.01, 3.01]}, "next_atom_beyond_those_A": 3.7, "Voronoi_volume_A3": 16.5, "from_the_nearest_Ru_site_A": 0.03, "Bader_charge_e": 1.2}, "over_the_lowest_form_eV": {"r²SCAN": 0.0}}], "lowest_form_over_the_lowest_state_of_Ca_here_eV": {"r²SCAN": 0.0, "PBEsol": 0.0, "RPBE": 0.0}}, {"defect": "Ca in place of Ru, with one Ru vacancy", "searched": {"PET-MAD": {"starts": 122, "forms": 101, "paths": 448}, "r²SCAN": {"forms": 17, "paths": 16, "further_tops_looked_at": 8}}, "forms": [{"form": "A", "Ca": {"height_A": 0.0, "neighbours_A": {"Ru": [2.79, 2.79, 2.81, 2.82, 2.82, 2.82, 2.98, 2.99, 2.99, 2.99, 3.02, 3.02]}, "next_atom_beyond_those_A": 3.51, "Voronoi_volume_A3": 17.7, "from_the_nearest_Ru_site_A": 0.3, "Bader_charge_e": 1.23}, "emptiest_Ru_site_before_it_was_emptied": {"height_A": 0.0, "neighbours_A": {"Ru": [2.53, 2.53, 2.53, 2.53, 2.59, 2.64, 2.64, 2.64, 2.64, 2.7, 2.7]}, "next_atom_beyond_those_A": 3.55, "Voronoi_volume_A3": 12.9}, "nearest_atom_to_that_site_now_A": 2.29, "Ca_to_that_A": 2.29, "over_the_lowest_form_eV": {"r²SCAN": 0.0}}, {"form": "B", "Ca": {"height_A": 0.0, "neighbours_A": {"Ru": [2.69, 2.69, 2.72, 2.84, 2.84, 3.05, 3.05, 3.07, 3.07, 3.27, 3.27, 3.27, 3.3]}, "next_atom_beyond_those_A": 3.62, "Voronoi_volume_A3": 19.5, "from_the_nearest_Ru_site_A": 0.6, "Bader_charge_e": 1.25}, "emptiest_Ru_site_before_it_was_emptied": {"height_A": 0.0, "neighbours_A": {"Ru": [2.59, 2.67, 2.67, 2.67, 2.67, 2.7, 2.7, 2.93, 2.93, 2.93, 2.93, 2.94, 2.94]}, "next_atom_beyond_those_A": 3.74, "Voronoi_volume_A3": 14.8}, "nearest_atom_to_that_site_now_A": 2.11, "Ca_to_that_A": 2.11, "over_the_lowest_form_eV": {"r²SCAN": 0.77}}, {"form": "C", "Ca": {"height_A": 0.1, "neighbours_A": {"Ru": [2.64, 2.75, 2.77, 2.84, 2.85, 2.86, 2.93, 2.94, 2.95, 2.96, 3.03, 3.07]}, "next_atom_beyond_those_A": 3.54, "Voronoi_volume_A3": 17.3, "from_the_nearest_Ru_site_A": 0.14, "Bader_charge_e": 1.21}, "emptiest_Ru_site_before_it_was_emptied": {"height_A": 1.95, "neighbours_A": {"Ru": [2.53, 2.53, 2.59, 2.6, 2.6, 2.67, 2.67, 2.7, 2.7, 2.81, 2.93, 2.93]}, "next_atom_beyond_those_A": 3.66, "Voronoi_volume_A3": 13.6}, "nearest_atom_to_that_site_now_A": 2.37, "Ca_to_that_A": 2.79, "over_the_lowest_form_eV": {"r²SCAN": 1.1}}, {"form": "D", "Ca": {"height_A": 2.97, "neighbours_A": {"Ru": [2.7, 2.72, 2.79, 2.8, 2.83, 2.84, 2.89, 2.95, 3.0, 3.11, 3.21, 3.33]}, "next_atom_beyond_those_A": 3.39, "Voronoi_volume_A3": 18.1, "from_the_nearest_Ru_site_A": 0.67, "Bader_charge_e": 1.22}, "emptiest_Ru_site_before_it_was_emptied": {"height_A": 1.95, "neighbours_A": {"Ru": [2.53, 2.53, 2.59, 2.6, 2.6, 2.67, 2.67, 2.7, 2.7, 2.81, 2.93, 2.93]}, "next_atom_beyond_those_A": 3.66, "Voronoi_volume_A3": 13.6}, "nearest_atom_to_that_site_now_A": 2.03, "Ca_to_that_A": 2.03, "over_the_lowest_form_eV": {"r²SCAN": 1.17}}, {"form": "E", "Ca": {"height_A": 1.89, "neighbours_A": {"Ru": [2.63, 2.64, 2.64, 2.72, 2.73, 2.75, 2.82, 2.87, 2.9, 2.92, 2.95, 3.08, 3.31]}, "next_atom_beyond_those_A": 3.74, "Voronoi_volume_A3": 15.3, "from_the_nearest_Ru_site_A": 0.2, "Bader_charge_e": 1.14}, "emptiest_Ru_site_before_it_was_emptied": {"height_A": 3.44, "neighbours_A": {"Ru": [2.63, 2.64, 2.64, 2.65, 2.67, 2.67, 2.7, 2.7, 2.71, 2.71, 2.72, 2.72]}, "next_atom_beyond_those_A": 3.55, "Voronoi_volume_A3": 13.6}, "nearest_atom_to_that_site_now_A": 2.38, "Ca_to_that_A": 4.77, "over_the_lowest_form_eV": {"r²SCAN": 2.39}}, {"form": "F", "Ca": {"height_A": 1.64, "neighbours_A": {"Ru": [2.53, 2.59, 2.65, 2.67, 2.74, 2.78, 2.9, 2.93, 3.08, 3.17, 3.19, 3.22]}, "next_atom_beyond_those_A": 3.6, "Voronoi_volume_A3": 17.1, "from_the_nearest_Ru_site_A": 0.52, "Bader_charge_e": 1.14}, "emptiest_Ru_site_before_it_was_emptied": {"height_A": 0.0, "neighbours_A": {"Ru": [2.59, 2.67, 2.67, 2.67, 2.67, 2.7, 2.7, 2.93, 2.93, 2.93, 2.93, 2.94, 2.94]}, "next_atom_beyond_those_A": 3.74, "Voronoi_volume_A3": 14.8}, "nearest_atom_to_that_site_now_A": 2.43, "Ca_to_that_A": 2.43, "over_the_lowest_form_eV": {"r²SCAN": 2.48}}, {"form": "G", "Ca": {"height_A": 1.86, "neighbours_A": {"Ru": [2.6, 2.61, 2.66, 2.67, 2.76, 2.78, 2.78, 2.85, 2.88, 2.93, 2.95, 3.05]}, "next_atom_beyond_those_A": 3.42, "Voronoi_volume_A3": 15.2, "from_the_nearest_Ru_site_A": 0.16, "Bader_charge_e": 1.13}, "emptiest_Ru_site_before_it_was_emptied": {"height_A": 0.0, "neighbours_A": {"Ru": [2.59, 2.67, 2.67, 2.67, 2.67, 2.7, 2.7, 2.93, 2.93, 2.93, 2.93, 2.94, 2.94]}, "next_atom_beyond_those_A": 3.74, "Voronoi_volume_A3": 14.8}, "nearest_atom_to_that_site_now_A": 2.53, "Ca_to_that_A": 4.73, "over_the_lowest_form_eV": {"r²SCAN": 2.74}}], "lowest_form_over_the_lowest_state_of_Ca_here_eV": {"r²SCAN": 0.85, "PBEsol": 1.0, "RPBE": 0.82}, "main_hops": [{"hop": 1, "between_forms": ["B", "B"], "atoms_that_move_A": [["Ca", 1.51]], "Ca_at_the_top": {"height_A": 0.0, "neighbours_A": {"Ru": [2.63, 2.63, 2.74, 2.74, 2.9, 2.92]}, "next_atom_beyond_those_A": 3.25, "Voronoi_volume_A3": 20.2, "Bader_charge_e": 1.25}, "top_over_its_two_ends_eV": {"r²SCAN": [0.09, 0.09]}, "top_over_the_lowest_form_eV": {"r²SCAN": 0.86}}, {"hop": 2, "between_forms": ["B", "one that isn't listed"], "atoms_that_move_A": [["Ru", 2.36]], "Ru_at_the_top": {"height_A": 0.0, "neighbours_A": {"Ru": [2.41, 2.41, 2.55, 2.55, 2.74, 2.86]}, "next_atom_beyond_those_A": 3.06, "Voronoi_volume_A3": 17.4, "Bader_charge_e": -0.04}, "top_over_the_lowest_form_eV": {"r²SCAN": 2.46}}, {"hop": 3, "between_forms": ["A", "C"], "atoms_that_move_A": [["Ru", 2.44]], "Ru_at_the_top": {"height_A": 1.06, "neighbours_A": {"Ru": [2.39, 2.41, 2.43, 2.69, 2.78], "Ca": [2.66]}, "next_atom_beyond_those_A": 3.13, "Voronoi_volume_A3": 16.9, "Bader_charge_e": -0.08}, "top_over_its_two_ends_eV": {"r²SCAN": [2.55, 1.46]}, "top_over_the_lowest_form_eV": {"r²SCAN": 2.55}}, {"hop": 4, "between_forms": ["one that isn't listed", "C"], "atoms_that_move_A": [["Ru", 2.26]], "Ru_at_the_top": {"height_A": 0.96, "neighbours_A": {"Ru": [2.39, 2.42, 2.51, 2.55, 2.8, 2.8, 2.94]}, "next_atom_beyond_those_A": 3.09, "Voronoi_volume_A3": 16.5, "Bader_charge_e": -0.02}, "top_over_the_lowest_form_eV": {"r²SCAN": 2.56}}, {"hop": 5, "between_forms": ["D", "E"], "atoms_that_move_A": [["Ru", 2.65], ["Ca", 2.19]], "Ca_at_the_top": {"height_A": 2.02, "neighbours_A": {"Ru": [2.65, 2.66, 2.72, 2.74, 2.76, 2.77, 2.9, 2.96, 3.03, 3.13, 3.2, 3.27, 3.27]}, "next_atom_beyond_those_A": 3.58, "Voronoi_volume_A3": 16.8, "Bader_charge_e": 1.18, "moment_muB": -0.0}, "top_over_its_two_ends_eV": {"r²SCAN": [2.21, 0.98]}, "top_over_the_lowest_form_eV": {"r²SCAN": 3.38}}, {"hop": 6, "between_forms": ["one that isn't listed", "one that isn't listed"], "atoms_that_move_A": [["Ru", 2.58]], "Ru_at_the_top": {"height_A": 2.55, "neighbours_A": {"Ru": [2.47, 2.48, 2.48, 2.56, 2.6]}, "next_atom_beyond_those_A": 2.86, "Voronoi_volume_A3": 16.9, "Bader_charge_e": -0.03}, "top_over_the_lowest_form_eV": {"r²SCAN": 3.7}}, {"hop": 7, "between_forms": ["F", "G"], "atoms_that_move_A": [["Ru", 2.55]], "Ru_at_the_top": {"height_A": 0.0, "neighbours_A": {"Ru": [2.57, 2.58, 2.59, 2.61, 2.63, 2.7]}, "next_atom_beyond_those_A": 3.24, "Voronoi_volume_A3": 18.7, "Bader_charge_e": 0.09, "moment_muB": 0.92}, "top_over_its_two_ends_eV": {"r²SCAN": [1.23, 0.97]}, "top_over_the_lowest_form_eV": {"r²SCAN": 3.71}}], "lowest_route_along_[1-210]": {"hops_in_a_repeat": 7, "repeat_A": {"[1-210]": 2.7, "[10-1-1]": 0.0}, "highest_hop": 4, "migration_barrier_eV": {"r²SCAN": 2.56, "PBEsol": 2.62, "RPBE": 2.36}}, "lowest_route_along_[10-1-1]": {"hops_in_a_repeat": 18, "repeat_A": {"[1-210]": 0.0, "[10-1-1]": 6.33}, "highest_hop": 7, "migration_barrier_eV": {"r²SCAN": 3.71, "PBEsol": 3.83, "RPBE": 3.49}}}, {"defect": "Ca as an interstitial, or on a site beside an interstitial Ru atom", "not_calculated": "The learned potential put this defect's forms, and any routes that it found, over 1 eV above another's."}], "result": {"in the perfect crystal": {"carried_in_r²SCAN_by": "Ca in place of Ru, with one Ru vacancy", "activation_energy_eV": {"r²SCAN": 4.33, "PBEsol": 4.62, "RPBE": 4.02}}, "along [1-210]": {"carried_in_r²SCAN_by": "Ca in place of Ru, with one Ru vacancy", "activation_energy_eV": {"r²SCAN": 3.41, "PBEsol": 3.62, "RPBE": 3.18}}, "along [10-1-1]": {"carried_in_r²SCAN_by": "Ca in place of Ru, with one Ru vacancy", "activation_energy_eV": {"r²SCAN": 4.56, "PBEsol": 4.83, "RPBE": 4.31}}, "segregation_energy_eV_negative_if_bound": {"r²SCAN": -1.43, "PBEsol": -1.43, "RPBE": -1.38}, "easiest_top_over_the_lowest_state_in_the_perfect_crystal_eV": {"r²SCAN": 1.98, "PBEsol": 2.19, "RPBE": 1.8}, "easiest_direction_less_the_perfect_crystal_eV": {"r²SCAN": -0.92, "PBEsol": -1.0, "RPBE": -0.84}, "agreement": "The methods agree on the sign. In r²SCAN, PBEsol and RPBE the activation energy is lower along the boundary. They span 0.16 eV, or 16% of the largest.", "with_the_segregation_energy_counted": {"about": "That difference plus the segregation energy is the change in the activation energy of the flux of Ca, while it's dilute and in equilibrium with the perfect crystal. A strongly bound one soon fills its sites, and then gains less.", "easiest_direction_less_the_perfect_crystal_eV": {"r²SCAN": -2.36, "PBEsol": -2.43, "RPBE": -2.22}, "agreement": "The methods agree on the sign. In r²SCAN, PBEsol and RPBE that flux has a lower activation energy along the boundary. They span 0.21 eV, or 9% of the largest."}, "second_code": "On the same structures and the relaxations' k-points, r²SCAN gives the easiest route a migration barrier of 2.56 eV in our DFT code and 2.56 eV in VASP, 0% apart.", "log10_rates": {"about": "The common logarithm of (kT/h) exp(−E/kT), per second, with that activation energy as E. The prefactor is assumed, and entropies and correlation are left out, so it may be off by a few powers of ten.", "at_100_C": {"easiest direction": {"r²SCAN": -33.2, "PBEsol": -36.0, "RPBE": -30.1, "spread": 5.9}, "perfect crystal": {"r²SCAN": -45.6, "PBEsol": -49.5, "RPBE": -41.4, "spread": 8.1}}, "at_400_C": {"easiest direction": {"r²SCAN": -12.4, "PBEsol": -14.0, "RPBE": -10.7, "spread": 3.3}, "perfect crystal": {"r²SCAN": -19.3, "PBEsol": -21.4, "RPBE": -17.0, "spread": 4.4}}}}, "structures": {"of": "Ca in place of Ru, with one Ru vacancy, at the boundary, relaxed in r²SCAN", "cell_A": [[5.4082, 6.3328, 0.0], [-5.4082, 6.3328, 0.0], [0.0, 0.0, 25.3881]], "boundary_at_z_A": 12.69, "symbols": "Ru Ru Ru Ru Ru Ru Ru Ru Ru Ru Ru Ru Ru Ru Ru Ru Ru Ru Ru Ru Ru Ru Ru Ru Ru Ru Ru Ru Ru Ru Ru Ru Ru Ru Ru Ru Ru Ru Ru Ru Ru Ru Ru Ru Ru Ru Ru Ru Ru Ru Ru Ru Ru Ru Ru Ru Ru Ru Ru Ru Ru Ru Ru Ru Ru Ru Ru Ru Ru Ru Ru Ru Ru Ru Ru Ru Ru Ru Ru Ru Ru Ru Ru Ru Ru Ru Ru Ru Ru Ru Ru Ru Ru Ru Ru Ru Ru Ru Ru Ru Ru Ru Ru Ru Ru Ru Ru Ru Ru Ru Ru Ru Ru Ru Ru Ru Ru Ru Ru Ru Ru Ru Ru Ru Ru Ru Ca", "lowest_form_A": [[-2.7, 10.18, 0.0], [-2.7, 7.59, 0.0], [-1.35, 12.03, 1.31], [-1.35, 9.3, 1.95], [-1.35, 9.3, 23.44], [-1.35, 12.03, 24.08], [0.0, 3.85, 0.0], [0.0, 1.26, 0.0], [1.35, 5.7, 1.31], [1.35, 2.97, 1.95], [1.35, 2.97, 23.44], [1.35, 5.7, 24.08], [0.0, 10.18, 0.0], [0.0, 7.59, 0.0], [1.35, 12.03, 1.31], [1.35, 9.3, 1.95], [1.35, 9.3, 23.44], [1.35, 12.03, 24.08], [2.7, 10.18, 0.0], [2.7, 7.59, 0.0], [4.06, 12.03, 1.31], [4.06, 9.3, 1.95], [4.06, 9.3, 23.44], [4.06, 12.03, 24.08], [-2.7, 7.3, 2.92], [-2.7, 11.06, 3.44], [-1.35, 9.06, 4.53], [-1.35, 6.48, 5.02], [-2.7, 10.78, 6.08], [-2.7, 8.19, 6.62], [-1.34, 12.52, 7.66], [-1.35, 9.94, 8.15], [-2.7, 7.93, 9.26], [-2.7, 11.68, 9.73], [-1.36, 9.62, 10.71], [-1.37, 7.01, 11.38], [-1.37, 7.0, 14.01], [-1.36, 9.62, 14.68], [-2.7, 11.68, 15.66], [-2.7, 7.93, 16.13], [-1.35, 9.93, 17.24], [-1.34, 12.52, 17.73], [-2.7, 8.19, 18.77], [-2.7, 10.78, 19.31], [-1.35, 6.48, 20.37], [-1.35, 9.06, 20.86], [-2.7, 11.05, 21.94], [-2.7, 7.3, 22.46], [0.0, 0.97, 2.92], [0.0, 4.72, 3.45], [1.35, 2.73, 4.53], [1.35, 0.14, 5.02], [-0.0, 4.46, 6.07], [-0.0, 1.86, 6.62], [1.34, 6.19, 7.66], [1.35, 3.6, 8.15], [0.01, 1.6, 9.24], [0.01, 5.36, 9.82], [1.37, 3.29, 10.71], [1.37, 0.67, 11.38], [0.02, 2.52, 12.69], [-0.07, 5.09, 12.69], [1.37, 0.67, 14.01], [1.37, 3.29, 14.68], [0.01, 5.36, 15.57], [0.01, 1.6, 16.15], [1.35, 3.6, 17.24], [1.34, 6.19, 17.73], [-0.0, 1.86, 18.77], [-0.0, 4.46, 19.31], [1.35, 0.14, 20.37], [1.35, 2.73, 20.86], [0.0, 4.72, 21.94], [0.0, 0.97, 22.47], [0.0, 7.3, 2.92], [0.0, 11.05, 3.45], [1.35, 9.07, 4.53], [1.35, 6.48, 5.02], [0.0, 10.8, 6.07], [0.0, 8.19, 6.62], [1.35, 12.51, 7.66], [1.35, 9.93, 8.16], [-0.01, 7.93, 9.24], [-0.0, 11.69, 9.82], [1.36, 9.7, 10.74], [1.34, 7.05, 11.32], [-0.01, 8.85, 12.7], [0.08, 11.42, 12.69], [1.34, 7.05, 14.06], [1.36, 9.7, 14.65], [-0.0, 11.69, 15.57], [-0.0, 7.93, 16.15], [1.35, 9.93, 17.22], [1.35, 12.51, 17.72], [0.0, 8.19, 18.77], [0.0, 10.8, 19.31], [1.35, 6.48, 20.37], [1.35, 9.07, 20.86], [0.0, 11.06, 21.94], [0.0, 7.3, 22.47], [2.7, 7.3, 2.92], [2.7, 11.05, 3.44], [4.06, 9.07, 4.53], [4.06, 6.48, 5.02], [2.7, 10.79, 6.08], [2.7, 8.19, 6.62], [4.06, 12.51, 7.66], [4.06, 9.93, 8.16], [2.71, 7.91, 9.24], [2.71, 11.69, 9.78], [4.05, 9.7, 10.74], [4.07, 7.05, 11.32], [2.71, 8.83, 12.69], [2.71, 11.47, 12.69], [4.07, 7.05, 14.06], [4.05, 9.7, 14.65], [2.71, 11.69, 15.61], [2.71, 7.91, 16.14], [4.06, 9.93, 17.22], [4.06, 12.51, 17.72], [2.7, 8.19, 18.77], [2.7, 10.79, 19.3], [4.06, 6.48, 20.37], [4.06, 9.07, 20.86], [2.7, 11.05, 21.94], [2.7, 7.3, 22.47], [-2.7, 11.11, 12.69]], "top_of_the_easiest_route_A": [[-2.7, 10.18, 0.0], [-2.7, 7.59, 0.0], [-1.35, 12.03, 1.31], [-1.35, 9.3, 1.95], [-1.35, 9.3, 23.44], [-1.35, 12.03, 24.08], [0.0, 3.85, 0.0], [0.0, 1.26, 0.0], [1.35, 5.7, 1.31], [1.35, 2.97, 1.95], [1.35, 2.97, 23.44], [1.35, 5.7, 24.08], [0.0, 10.18, 0.0], [0.0, 7.59, 0.0], [1.35, 12.03, 1.31], [1.35, 9.3, 1.95], [1.35, 9.3, 23.44], [1.35, 12.03, 24.08], [2.7, 10.18, 0.0], [2.7, 7.59, 0.0], [4.06, 12.03, 1.31], [4.06, 9.3, 1.95], [4.06, 9.3, 23.44], [4.06, 12.03, 24.08], [-2.7, 7.3, 2.93], [-2.7, 11.05, 3.45], [-1.36, 9.06, 4.53], [-1.35, 6.47, 5.03], [-2.71, 10.79, 6.08], [-2.71, 8.19, 6.62], [-1.35, 12.52, 7.66], [-1.35, 9.93, 8.15], [-2.71, 7.92, 9.25], [-2.69, 11.69, 9.76], [-1.34, 9.65, 10.73], [-1.35, 7.0, 11.34], [-2.58, 8.72, 12.75], [-1.3, 6.88, 13.99], [-1.32, 9.66, 14.69], [-2.68, 11.7, 15.69], [-2.7, 7.94, 16.11], [-1.36, 9.93, 17.24], [-1.34, 12.54, 17.71], [-2.71, 8.2, 18.76], [-2.71, 10.8, 19.31], [-1.35, 6.47, 20.35], [-1.35, 9.07, 20.85], [-2.7, 11.06, 21.94], [-2.7, 7.3, 22.46], [0.0, 0.97, 2.92], [0.0, 4.72, 3.45], [1.35, 2.73, 4.54], [1.35, 0.14, 5.03], [-0.0, 4.45, 6.1], [-0.0, 1.85, 6.63], [1.35, 6.19, 7.67], [1.36, 3.6, 8.2], [0.01, 1.6, 9.26], [0.02, 5.32, 9.81], [1.3, 3.26, 10.82], [1.33, 0.64, 11.38], [-0.11, 5.04, 12.53], [1.36, 0.5, 13.97], [0.63, 2.88, 13.65], [0.1, 5.26, 15.54], [0.04, 1.65, 16.1], [1.37, 3.63, 17.19], [1.34, 6.18, 17.72], [0.0, 1.87, 18.76], [0.01, 4.46, 19.3], [1.35, 0.14, 20.37], [1.35, 2.73, 20.85], [0.0, 4.72, 21.94], [0.0, 0.97, 22.46], [0.0, 7.3, 2.92], [0.0, 11.05, 3.45], [1.35, 9.06, 4.53], [1.35, 6.47, 5.03], [0.0, 10.8, 6.07], [-0.0, 8.18, 6.62], [1.35, 12.51, 7.67], [1.35, 9.92, 8.16], [-0.02, 7.92, 9.21], [-0.02, 11.68, 9.79], [1.33, 9.7, 10.73], [1.3, 7.07, 11.27], [0.03, 8.81, 12.7], [0.06, 11.38, 12.64], [1.31, 7.07, 14.12], [1.31, 9.71, 14.65], [-0.01, 11.7, 15.6], [-0.01, 7.89, 16.17], [1.34, 9.93, 17.23], [1.34, 12.52, 17.72], [0.0, 8.19, 18.77], [0.0, 10.8, 19.32], [1.36, 6.48, 20.37], [1.35, 9.07, 20.86], [0.0, 11.06, 21.94], [0.0, 7.3, 22.46], [2.7, 7.3, 2.92], [2.7, 11.05, 3.44], [4.06, 9.06, 4.53], [4.06, 6.47, 5.03], [2.71, 10.78, 6.09], [2.71, 8.2, 6.62], [4.06, 12.5, 7.67], [4.05, 9.92, 8.2], [2.71, 7.91, 9.25], [2.7, 11.67, 9.81], [4.12, 9.67, 10.81], [4.11, 7.08, 11.34], [2.66, 8.8, 12.69], [2.72, 11.4, 12.62], [4.17, 7.16, 14.02], [3.95, 9.76, 14.68], [2.67, 11.71, 15.63], [2.71, 7.93, 16.14], [4.06, 9.93, 17.23], [4.05, 12.54, 17.69], [2.7, 8.2, 18.77], [2.7, 10.79, 19.31], [4.06, 6.48, 20.36], [4.06, 9.07, 20.86], [2.7, 11.06, 21.95], [2.7, 7.31, 22.47], [-2.74, 11.4, 12.78]]}, "run_times": ["search for forms and paths on the learned potential PET-MAD, 14 runs (95 to 128 atoms): 2 to 3,907 s each on 8 vCPUs (AMD EPYC, Intel Xeon).", "search for forms and paths on the learned potential PET-MAD, 2 runs (127 to 129 atoms): 1,652 to 6,266 s each on 16 vCPUs (AMD EPYC, Intel Xeon).", "force constants on the learned potential PET-MAD, from which DFT's optimiser starts, 9 runs (127 to 128 atoms): 42 to 212 s each on 8 vCPUs (AMD EPYC, Intel Xeon).", "r²SCAN relaxations of forms, paths and saddles in our DFT code, 11 runs (127 to 128 atoms): 20 to 153 s each on one H100.", "r²SCAN single point, with a search for lower electronic states, in our DFT code, 15 runs (127 to 128 atoms): 43 to 94 s each on one H100.", "PBEsol stresses of the perfect crystal, for its lattice, in our DFT code (2 atoms): 13 s on 16 vCPUs (AMD EPYC).", "PBEsol single point, with a search for lower electronic states, in our DFT code, 6 runs (127 to 128 atoms): 21 to 30 s each on one H100.", "RPBE stresses of the perfect crystal, for its lattice, in our DFT code (2 atoms): 13 s on 16 vCPUs (AMD EPYC).", "RPBE single point, with a search for lower electronic states, in our DFT code, 6 runs (127 to 128 atoms): 23 to 39 s each on one H100.", "r²SCAN single point, with a search for lower electronic states, in our DFT code (128 atoms): 682 s on 16 vCPUs (AMD EPYC).", "PBEsol single point, with a search for lower electronic states, in our DFT code (128 atoms): 284 s on 16 vCPUs (AMD EPYC).", "RPBE single point, with a search for lower electronic states, in our DFT code (128 atoms): 331 s on 16 vCPUs (AMD EPYC).", "r²SCAN relaxations of forms, paths and saddles in our DFT code, 8 runs (95 to 96 atoms): 263 to 852 s each on 8 vCPUs (AMD EPYC 9755).", "r²SCAN single point, with a search for lower electronic states, in our DFT code, 8 runs (95 to 96 atoms): 676 to 1,363 s each on 8 vCPUs (AMD EPYC, AMD EPYC 9755).", "PBEsol single point, with a search for lower electronic states, in our DFT code, 5 runs (95 to 96 atoms): 238 to 610 s each on 8 vCPUs (AMD EPYC, AMD EPYC 9755).", "RPBE single point, with a search for lower electronic states, in our DFT code, 5 runs (95 to 96 atoms): 251 to 547 s each on 8 vCPUs (AMD EPYC, AMD EPYC 9755)."]}